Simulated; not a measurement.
{"formula": "Tl3Zn2MnF9", "space_group": "P-3m1", "property": "electric field gradients and quadrupole couplings", "method": {"name": "r²SCAN+U (U = 1.7 eV on Mn)", "program": "dft", "known_error": "In our tests on 74 crystals, none a known magnet or with a U, 83 quadrupole couplings lay typically 10% from the measured ones, but small ones can be far off, and in four salts with nearly degenerate d orbitals Fe's Mössbauer splittings were mostly 1.6 to 3 times too large."}, "notes": ["The gradients are for atoms at rest. Vzz is the tensor's principal value of largest size. A coupling is the size of eQVzz/h, for the isotope's tabulated quadrupole moment Q (Stone, IAEA, INDC(NDS)-0833, 2021). A site's number counts its element's sites in the structure's order.", "Spin–orbit coupling is left out, which can move the gradients at and beside Tl. In our tests it moved some heavy elements' by next to nothing, and Bi's in Bi₂Se₃ by over half.", "We haven't compared a gradient at Tl1 and Tl2 with measurement, so the known error doesn't cover it.", "The gradients are those of the magnetic state, whose order, uneven filling of the orbitals or slight distortion can give a site a gradient or an asymmetry that the structure's symmetry forbids. Where it makes a site's atoms differ, the largest is given. An NQR line leaves out the hyperfine field of that order, which would split it.", "The remaining notes are on the crystal's structure and ground state.", "In our tests on five chlorides and bromides, the gap in r²SCAN with a U was up to 1.5 eV too narrow. We have tested no fluoride, whose gap may be several eV too narrow.", "With spin–orbit coupling a gap in r²SCAN+U is usually too narrow, so it needn't be nearer the real one than the gap without.", "r²SCAN+U can choose the wrong magnetic order, or give one to a crystal that really has none."], "caution": "The crystal's structure or ground state is in some doubt; see the notes after the results.", "values": {"sites": {"Tl1": {"Vzz_1e21_V_per_m2": 0.3, "asymmetry": 0.01}, "Tl2": {"Vzz_1e21_V_per_m2": -0.081, "asymmetry": 0.01}, "Zn": {"Vzz_1e21_V_per_m2": 0.095, "asymmetry": 0.05, "isotope": "67Zn", "quadrupole_coupling_size_MHz": 0.281, "highest_NQR_line_MHz": 0.084}, "Mn": {"Vzz_1e21_V_per_m2": -0.23, "asymmetry": 0.03, "Vzz_axis": "along c", "isotope": "55Mn", "quadrupole_coupling_size_MHz": 1.85, "highest_NQR_line_MHz": 0.554}, "F1": {"Vzz_1e21_V_per_m2": 9.12, "asymmetry": 0.03}, "F2": {"Vzz_1e21_V_per_m2": 7.69, "asymmetry": 0.02}}}, "structure": {"cell": {"a": 5.883, "c": 7.211}, "sites": [["Tl", "1a", 0, 0, 0], ["Tl", "2d", "1/3", "2/3", 0.3306], ["Zn", "2d", "1/3", "2/3", 0.837], ["Mn", "1b", 0, 0, 0.5], ["F", "3e", 0.5, 0, 0], ["F", "6i", 0.1701, 0.8299, 0.6722]], "relaxed_in": "r²SCAN+U (U = 1.7 eV on Mn)", "starting_structure": "a calculated one from the Alexandria database"}, "ground_state": {"method": "r²SCAN+U", "program": "dft", "energy_above_hull_meV_per_atom": 0, "magnetic_order": "antiferromagnetic"}, "notes_on_the_results": {"notes": ["By Löwdin's projections, Mn's d orbitals hold 5.19 electrons, and dxy + dx²−y² − (dxz + dyz)/2 − dz² is 0.00, with z along the axis of Vzz. These counts move charge from anions to cations, so they compare only between sites with like neighbours, and to about 0.03 electron. A positive imbalance makes Vzz more positive, but uneven p orbitals, which aren't counted, often outweigh it.", "The remaining notes are on the crystal's structure and ground state.", "The ground state's band edges weren't searched for again with spin–orbit coupling, so its gap with that may be too wide."]}, "run_times": {"this_property": ["r²SCAN+U single point with electric field gradients (30 atoms, 144 k-points, spin-polarised): 55 s on 16 vCPUs (Intel Xeon).", "r²SCAN+U single point (30 atoms, 144 k-points, spin-polarised): 71 s on 16 vCPUs (Intel Xeon).", "Together these used 34 vCPU-minutes."]}}